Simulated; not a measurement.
{"formula": "SrOsF6", "space_group": "P-1", "property": "altermagnetism and spin splitting", "method": {"name": "r²SCAN", "program": "dft", "known_error": "Its classing of a given order agreed with a second analysis for all 137 antiferromagnets in our tests, so it is as sure as the calculated order and structure."}, "notes": ["These values belong to the calculated collinear order, which may well not be the real one, and another order would have others.", "The values leave out spin–orbit coupling.", "The remaining notes are on the crystal's structure and ground state.", "The magnetic orders were compared without spin–orbit coupling, which is strong on Os, and can change which is lowest.", "r²SCAN can choose the wrong magnetic order, or give one to a crystal that really has none."], "caution": "The crystal's structure or ground state is in some doubt; see the notes after the results.", "values": {"is_altermagnet": false, "largest_spin_moment_within_a_sphere_μB": 0.99}, "structure": {"cell": {"a": 4.629, "b": 4.658, "c": 4.949, "alpha": 96.63, "beta": 97.39, "gamma": 98.04}, "sites": [["Sr", "1a", 0, 0, 0], ["Os", "1h", 0.5, 0.5, 0.5], ["F", "2i", 0.1579, 0.2622, 0.5744], ["F", "2i", 0.2529, 0.5534, 0.16], ["F", "2i", 0.4449, 0.8445, 0.7488]], "relaxed_in": "r²SCAN", "starting_structure": "a calculated one, made by putting other elements into a structure from the Materials Project or the Crystallography Open Database and relaxing it with the learned potential PET-OMat"}, "ground_state": {"method": "r²SCAN", "program": "dft", "energy_above_hull_meV_per_atom": 0, "magnetic_order": "antiferromagnetic", "kind_of_order_is_decided_in_this_method": false}, "notes_on_the_results": {"notes": ["In the calculated order, spins are opposed in all of the Os–Os pairs at 4.63 Å and in all at 4.66 Å. The real crystal's pattern can be another.", "It isn't an altermagnet, since a translation takes one spin's atoms to the other's, which makes the two spins' bands the same at every k-point. None of the orders that were searched is one.", "The remaining notes are on the crystal's structure and ground state.", "The crystal's relaxation began in space group R-3 with 8 atoms in the primitive cell, and didn't keep that symmetry.", "The magnetic order is undecided, since the lowest states are too close to rank with confidence.", "The gap depends on the order: in r²SCAN and on the same k-points, another state, with a net moment of 2.0 μB per formula unit, has a gap that is 0.17 eV narrower.", "Without a U, the gap in r²SCAN of a compound with moments on an open d shell can be several times too narrow.", "By the formula's charges, its Os has four 5d electrons, and in an octahedron spin–orbit coupling usually leaves such an ion with no moment (J = 0). So the real crystal may well have no moments on Os, and no order of them. In our tests K₂OsBr₆ and Ba₂YIrO₆ kept their moments even with the coupling, though both are really non-magnetic (Warzanowski et al., doi:10.1103/PhysRevB.108.125120, 2023; and Hammerath et al., arXiv:1707.06027, 2017)."]}}